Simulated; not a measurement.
{"material": "amorphous SiO₂/largely crystalline HfO₂ with an oxide layer of 50% Be and 50% P", "family": "dipole layers between amorphous silica and largely crystalline hafnia", "design": {"dopant": "Be", "codopant": "P", "share": 50}, "added_cations_1e14_per_cm2": {"Be": 3.63, "P": 3.63}, "method": "Learned potentials made this structure. NEP89 quenched the two films, and PET-MAD relaxed them, and then, with every mass set to 25 u, melted the middle of the stack at 5000 K, held it at 3200 K for 4.5 ps, cooled it to 1400 K in 9 ps and then to 100 K, and relaxed it. r²SCAN at 500 eV (PAW, Γ point, dipole correction) then relaxed it for up to 12 steps, towards 0.12 eV/Å. Atoms tagged 0 stayed where the potentials put them, and those tagged 2 moved as one body. The undoped stacks' and crystalline oxides' values were calculated beforehand in the DFT code, with the same PAW files. A threshold shift is the vacuum step of a blank, which is the same stack with a layer of HfO₂, less this stack's. In trials with P alone, no chain of bonds joined the silica to the hafnia in 3 of 16 cells. The shift of such a cell is that of two separate faces with the oxide between them, and not of a bonded gate stack.", "check_against_measurements": "This method missed its check: for six elements, differences between mean shifts were 0.32 V off, where 0.25 was allowed and predicting no change gives 0.44. That supports a large change's direction, and not its size. The other quantities are unchecked. No measured shift was compared for Be. No measured shift was compared for P.", "limits": "There is no silicon channel, gate metal or fixed charge, and the layer was put at the interface by hand. The potentials have no explicit long-range electrostatics. PET-MAD's energies favour large dipoles more than r²SCAN's do, so it probably exaggerates differences between layers. The slab's free faces can set its gap. The melt's height is fixed by an assumed volume for each oxide, which the added thickness mostly repeats.", "note": "This is one small glass. Its step scatters from glass to glass by 0.6 to 1.2 V, depending on the layer, so only the mean of many is a prediction. A state's shares are as the DFT code divides it among the atoms, and another division would give other shares.", "zero_of_the_shifts": "The blank only adds HfO₂ to HfO₂, which should shift nothing, yet its vacuum step lies 0.26 ± 0.05 V from that of the stack with no layer, for an unknown cause. So the zero of these shifts is unsure by about that much, and those from the blank were mostly more negative than the measured ones. This layer's mean shift is negative from the blank and positive from the stack with no layer, so the calculation doesn't show which way it moves a threshold.", "threshold_shift_of_all_cells_V": {"mean": -0.254, "standard_error": 0.106, "cells": 126, "mean_from_the_stack_with_no_layer": 0.026}, "r2SCAN": {"vacuum_step_hafnia_less_silica_eV": -1.86, "slab_gap_eV": 3.975, "highest_filled_state_shares": {"Si": 0.03, "O": 0.95, "Hf": 0.0, "Be": 0.01, "P": 0.0}, "lowest_empty_state_shares": {"Si": 0.0, "O": 0.39, "Hf": 0.6, "Be": 0.0, "P": 0.0}, "threshold_shift_V": -0.161, "largest_force_left_eV_per_angstrom": 0.085, "dopants": {"Be": {"effective_coordination_number": 2.55, "oxygen_bond_angstrom": 1.514, "share_of_its_oxygens_on_Si": 0.64, "share_of_its_oxygens_on_Hf": 0.18}, "P": {"effective_coordination_number": 3.98, "oxygen_bond_angstrom": 1.538, "share_of_its_oxygens_on_Si": 0.19, "share_of_its_oxygens_on_Hf": 0.69}}, "Si_O_Si_bridges": 43, "oxygens_on_one_Si": 10, "O_O_bonds": 0}, "structure_from_the_learned_potentials": {"cell_angstrom": [10.5, 10.5, 29.0], "elements": "Si O O Si O O Si O O O O O O O O O O O Si Si O Si O O O O Si Si O O Si O O Si Si O Si O Si Si O O O O Si Si O O O O O O O Si Si O O O Si Si Si O O Si O O O Si O O O Si O Hf Hf O Hf O O O Hf O O Hf O O O O O O Hf Hf Hf O O O O Hf O Hf Hf O O Hf Hf O O Hf O Hf Hf O Hf O Hf O Hf O O O O O Hf O O Hf O O O Hf O O O O O O O O O O O Hf O Hf O O O Be O O O Be P O O O O P P O O O P Be O Be", "tags": "1101100101110010011011110110010001000101000001111001001000110110100010101112221221122122211212112222111212211222211211112211221211212112212211121111111111111111111111", "positions_angstrom": [[4.237, 9.944, 11.543], [3.742, 6.723, 9.818], [6.627, 9.704, 5.445], [9.562, 1.35, 10.785], [9.006, 0.542, 15.954], [6.718, 4.893, 7.639], [4.509, 2.993, 8.352], [5.886, 2.913, 9.174], [7.6, 8.615, 7.736], [4.046, 2.183, 14.191], [5.005, 9.74, 17.682], [3.972, 9.948, 9.95], [5.556, 5.339, 5.301], [1.045, 4.351, 5.962], [0.114, 0.588, 11.971], [8.348, 3.036, 8.302], [1.243, 9.675, 5.576], [7.565, 4.433, 10.333], [9.72, 6.863, 13.015], [0.204, 8.68, 6.352], [4.363, 8.344, 11.842], [6.803, 1.269, 12.333], [2.876, 0.075, 12.198], [0.64, 8.929, 10.615], [4.457, 6.346, 7.421], [6.142, 2.682, 12.628], [4.983, 7.386, 10.674], [7.862, 9.688, 6.522], [9.864, 2.401, 6.265], [1.405, 4.726, 10.314], [4.021, 10.445, 8.461], [7.293, 3.114, 5.854], [2.915, 6.08, 5.328], [0.994, 3.23, 9.952], [3.371, 5.82, 8.484], [4.822, 3.277, 6.772], [7.117, 3.914, 8.882], [8.013, 1.26, 11.189], [1.555, 5.878, 6.218], [7.52, 5.901, 10.986], [3.652, 4.265, 8.901], [3.831, 10.454, 5.341], [1.917, 5.953, 7.799], [3.85, 1.557, 8.551], [6.113, 4.17, 6.3], [1.7, 1.184, 12.146], [6.012, 8.333, 9.806], [9.691, 8.454, 12.884], [5.604, 0.216, 11.911], [1.891, 1.73, 6.194], [5.171, 9.845, 7.48], [1.943, 2.2, 10.891], [8.015, 0.734, 7.01], [0.844, 2.901, 6.698], [7.62, 0.481, 15.193], [9.223, 9.119, 5.844], [2.683, 10.059, 7.626], [0.941, 3.118, 8.312], [10.254, 9.469, 9.403], [7.542, 8.244, 9.286], [2.395, 0.167, 6.139], [10.12, 0.617, 9.434], [7.646, 0.713, 13.611], [8.362, 2.306, 6.831], [8.694, 9.191, 9.894], [4.749, 7.971, 5.422], [0.517, 7.113, 5.96], [4.431, 6.442, 5.807], [8.04, 6.768, 9.705], [0.293, 8.938, 7.959], [10.041, 2.881, 10.627], [5.069, 9.499, 5.881], [10.034, 0.475, 20.182], [8.252, 1.439, 19.582], [8.584, 8.114, 18.441], [3.635, 9.139, 21.879], [4.752, 7.391, 22.168], [6.117, 0.388, 23.64], [10.079, 9.524, 18.016], [3.634, 5.644, 21.88], [4.75, 0.39, 22.165], [0.611, 6.28, 12.491], [1.814, 7.22, 19.525], [7.416, 9.133, 23.269], [3.635, 2.142, 21.878], [2.126, 4.972, 18.396], [8.885, 5.637, 21.88], [6.162, 2.134, 21.682], [8.56, 0.384, 23.691], [6.915, 1.348, 18.102], [2.572, 7.96, 16.1], [2.167, 9.138, 23.273], [0.283, 5.765, 19.157], [3.311, 3.892, 23.692], [3.95, 7.132, 17.374], [9.963, 7.62, 19.938], [8.56, 3.882, 23.69], [4.75, 3.893, 22.166], [8.565, 7.386, 23.697], [7.412, 2.133, 23.266], [3.423, 0.43, 18.133], [0.232, 6.341, 17.055], [6.624, 7.747, 18.118], [2.164, 2.14, 23.268], [5.63, 8.324, 16.254], [0.868, 3.89, 23.642], [8.887, 9.133, 21.879], [1.004, 9.135, 19.447], [4.849, 4.735, 19.125], [10.004, 7.385, 22.171], [10.0, 3.885, 22.166], [0.916, 9.129, 21.689], [7.415, 5.634, 23.269], [1.652, 1.771, 13.694], [5.809, 9.235, 19.483], [3.316, 7.392, 23.699], [0.829, 2.031, 19.554], [7.69, 3.347, 19.836], [6.845, 9.616, 15.513], [4.667, 0.309, 19.937], [6.163, 9.132, 21.685], [6.123, 7.386, 23.642], [3.603, 6.349, 19.099], [2.374, 2.275, 18.313], [6.118, 3.888, 23.64], [2.164, 5.641, 23.272], [2.041, 0.33, 19.719], [0.912, 2.134, 21.684], [9.744, 1.738, 18.206], [3.25, 3.764, 17.27], [6.163, 5.636, 21.684], [6.808, 3.733, 17.306], [0.913, 5.634, 21.686], [3.969, 8.923, 15.316], [0.005, 3.897, 19.947], [3.311, 0.392, 23.69], [8.884, 2.133, 21.876], [8.782, 7.762, 16.448], [0.873, 7.385, 23.647], [0.869, 0.39, 23.641], [8.625, 5.941, 18.745], [6.932, 4.848, 18.997], [4.801, 7.562, 20.096], [10.001, 0.384, 22.167], [2.251, 3.264, 15.614], [9.658, 6.365, 14.634], [2.709, 0.859, 15.917], [9.696, 0.396, 17.26], [4.756, 2.224, 17.37], [5.961, 6.259, 11.31], [2.291, 9.258, 17.781], [1.18, 5.662, 11.362], [10.072, 7.164, 15.896], [6.637, 1.802, 15.701], [4.597, 4.695, 16.15], [5.614, 6.652, 15.06], [8.46, 6.114, 12.279], [4.49, 5.609, 14.898], [6.287, 2.306, 17.102], [3.097, 6.288, 14.957], [7.734, 9.813, 19.411], [4.678, 4.733, 13.675], [2.706, 1.964, 14.872], [5.009, 3.209, 13.471], [0.632, 8.183, 15.471], [10.473, 9.299, 11.935]]}, "structure_after_r2SCAN": {"cell_angstrom": [10.5, 10.5, 29.0], "elements": "Si O O Si O O Si O O O O O O O O O O O Si Si O Si O O O O Si Si O O Si O O Si Si O Si O Si Si O O O O Si Si O O O O O O O Si Si O O O Si Si Si O O Si O O O Si O O O Si O Hf Hf O Hf O O O Hf O O Hf O O O O O O Hf Hf Hf O O O O Hf O Hf Hf O O Hf Hf O O Hf O Hf Hf O Hf O Hf O Hf O O O O O Hf O O Hf O O O Hf O O O O O O O O O O O Hf O Hf O O O Be O O O Be P O O O O P P O O O P Be O Be", "tags": "1101100101110010011011110110010001000101000001111001001000110110100010101112221221122122211212112222111212211222211211112211221211212112212211121111111111111111111111", "positions_angstrom": [[4.179, 9.966, 11.522], [3.731, 6.744, 9.809], [6.627, 9.704, 5.445], [9.516, 1.403, 10.686], [9.004, 0.794, 15.648], [6.718, 4.893, 7.639], [4.509, 2.993, 8.352], [5.885, 2.917, 9.175], [7.6, 8.615, 7.736], [4.014, 2.359, 13.981], [4.904, 9.957, 17.404], [3.916, 9.919, 9.934], [5.556, 5.339, 5.301], [1.045, 4.351, 5.962], [0.043, 0.638, 11.913], [8.348, 3.036, 8.302], [1.243, 9.675, 5.576], [7.571, 4.452, 10.317], [9.68, 6.928, 12.897], [0.204, 8.68, 6.352], [4.359, 8.374, 11.839], [6.73, 1.388, 12.111], [2.801, 0.072, 12.18], [0.643, 8.996, 10.597], [4.457, 6.346, 7.421], [6.075, 2.807, 12.38], [4.97, 7.422, 10.656], [7.862, 9.688, 6.522], [9.864, 2.401, 6.265], [1.434, 4.73, 10.307], [4.021, 10.445, 8.461], [7.293, 3.114, 5.854], [2.915, 6.08, 5.328], [0.995, 3.248, 9.932], [3.371, 5.82, 8.484], [4.822, 3.277, 6.772], [7.117, 3.914, 8.882], [7.936, 1.336, 10.961], [1.555, 5.878, 6.218], [7.498, 5.921, 10.947], [3.652, 4.265, 8.901], [3.831, 10.454, 5.341], [1.917, 5.953, 7.799], [3.85, 1.557, 8.551], [6.113, 4.17, 6.3], [1.645, 1.202, 12.075], [6.014, 8.377, 9.811], [9.579, 8.515, 12.782], [5.528, 0.3, 11.814], [1.891, 1.73, 6.194], [5.171, 9.845, 7.48], [1.936, 2.182, 10.812], [8.015, 0.734, 7.01], [0.844, 2.901, 6.698], [7.598, 0.714, 14.937], [9.223, 9.119, 5.844], [2.683, 10.059, 7.626], [0.941, 3.118, 8.312], [10.256, 9.506, 9.378], [7.543, 8.278, 9.288], [2.395, 0.167, 6.139], [10.112, 0.653, 9.364], [7.626, 0.855, 13.355], [8.362, 2.306, 6.831], [8.7, 9.227, 9.886], [4.749, 7.971, 5.422], [0.517, 7.113, 5.96], [4.431, 6.442, 5.807], [8.037, 6.798, 9.688], [0.293, 8.938, 7.959], [10.035, 2.924, 10.602], [5.069, 9.499, 5.881], [9.94, 0.726, 19.885], [8.183, 1.678, 19.249], [8.492, 8.344, 18.148], [3.503, 9.39, 21.581], [4.62, 7.641, 21.869], [5.985, 0.638, 23.342], [9.974, 9.763, 17.724], [3.501, 5.895, 21.581], [4.618, 0.64, 21.867], [0.592, 6.405, 12.378], [1.731, 7.475, 19.303], [7.284, 9.384, 22.97], [3.503, 2.392, 21.579], [2.032, 5.22, 18.164], [8.753, 5.887, 21.581], [6.029, 2.384, 21.383], [8.428, 0.634, 23.392], [6.895, 1.58, 17.749], [2.514, 8.203, 15.762], [2.035, 9.388, 22.974], [0.209, 6.002, 18.936], [3.179, 4.142, 23.393], [3.847, 7.384, 17.071], [9.852, 7.871, 19.662], [8.428, 4.133, 23.391], [4.618, 4.143, 21.867], [8.433, 7.636, 23.398], [7.28, 2.384, 22.968], [3.322, 0.646, 17.821], [0.165, 6.653, 16.898], [6.533, 7.974, 17.846], [2.032, 2.39, 22.969], [5.568, 8.556, 15.973], [0.736, 4.141, 23.343], [8.755, 9.384, 21.58], [0.9, 9.376, 19.149], [4.719, 4.97, 18.752], [9.872, 7.636, 21.873], [9.868, 4.136, 21.868], [0.784, 9.379, 21.39], [7.283, 5.885, 22.97], [1.609, 1.898, 13.577], [5.717, 9.491, 19.198], [3.184, 7.643, 23.4], [0.761, 2.285, 19.259], [7.571, 3.581, 19.522], [6.805, 9.884, 15.346], [4.577, 0.556, 19.65], [6.031, 9.382, 21.386], [5.991, 7.636, 23.343], [3.494, 6.633, 18.804], [2.368, 2.541, 18.109], [5.986, 4.139, 23.341], [2.032, 5.891, 22.973], [1.927, 0.559, 19.407], [0.779, 2.384, 21.385], [9.707, 1.982, 17.898], [3.27, 4.034, 17.106], [6.03, 5.886, 21.385], [6.767, 3.986, 16.983], [0.781, 5.884, 21.387], [3.927, 9.166, 15.006], [-0.116, 4.125, 19.672], [3.179, 0.642, 23.392], [8.752, 2.383, 21.577], [8.694, 7.985, 16.161], [0.741, 7.635, 23.348], [0.737, 0.64, 23.343], [8.526, 6.172, 18.486], [6.841, 5.088, 18.68], [4.705, 7.813, 19.803], [9.869, 0.635, 21.868], [2.264, 3.464, 15.436], [9.656, 6.441, 14.517], [2.698, 1.06, 15.748], [9.667, 0.639, 16.96], [4.734, 2.466, 17.058], [5.946, 6.283, 11.267], [2.189, 9.462, 17.487], [1.188, 5.728, 11.292], [10.011, 7.379, 15.684], [6.622, 2.064, 15.372], [4.533, 4.973, 15.897], [5.564, 6.887, 14.762], [8.431, 6.118, 12.241], [4.444, 5.832, 14.614], [6.254, 2.557, 16.771], [3.059, 6.53, 14.63], [7.64, 10.071, 19.125], [4.637, 4.907, 13.428], [2.693, 2.17, 14.697], [4.964, 3.377, 13.226], [0.547, 8.393, 15.199], [10.407, 9.364, 11.876]]}, "run_times": ["melt and quench of 2 cells with the learned potential PET-MAD, 64 runs (166 atoms): 2,256 to 5,092 s each on 4 vCPUs (AMD EPYC, Intel Xeon).", "r²SCAN relaxation, 126 runs (166 atoms): 120 to 810 s each on 16 vCPUs (AMD EPYC, Intel Xeon).", "HSE06 single point, 4 runs (166 atoms): 592 to 668 s each on 16 vCPUs (AMD EPYC, Intel Xeon)."]}